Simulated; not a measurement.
{"formula": "Sr3Pd2", "space_group": "R-3", "property": "relaxed structure and formation energy", "method": {"name": "r²SCAN", "program": "dft", "known_error": "On alloys and other crystals with few anions or none in our tests, it missed measured formation enthalpies by 0.05 eV per atom and volumes by 1.5% on average. Its competing phases and elements may have used any of our builds. Put on one zero, their energies agreed within 0.13 meV per atom in nine of ten, but about one magnetic run in fifty ended in another state."}, "notes": ["A learned potential took the relaxation's first steps, and DFT finished it. No distortion of lower symmetry was looked for, except any that an order of spins or orbitals brings, so the crystal may be unstable against one.", "The hull is built from a list of measured and predicted phases of these elements, in the same method. Most of those were relaxed by a learned potential and then loosely by DFT, which in a few left the potential's cell as it was.", "In our tests the cohesive energies of 22 transition metals missed by 0.4 eV per atom on average, and a compound carries its elements' errors in proportion.", "The states at the Fermi level are averaged over about 0.1 eV.", "A label such as Sr1 counts that element's sites, in the structure's order.", "Our list of phases has no other structure of this formula, so none was compared."], "structure": {"cell": {"a": 9.506, "c": 17.864}, "sites": [["Sr", "3a", 0, 0, 0], ["Sr", "6c", 0, 0, 0.2041], ["Sr", "18f", 0.0182, 0.2663, 0.5931], ["Pd", "18f", 0.0226, 0.6024, 0.5637]], "relaxed_in": "r²SCAN", "before_relaxation": {"source": "a calculated one, made by putting other elements into a structure from the Materials Project or the Crystallography Open Database and relaxing it with the learned potential PET-OMat", "space_group": "R-3", "cell": {"a": 9.521, "c": 18.162}, "sites": [["Sr", "3a", 0, 0, 0], ["Sr", "6c", 0, 0, 0.2016], ["Sr", "18f", 0.0161, 0.2654, 0.5928], ["Pd", "18f", 0.0229, 0.6044, 0.5647]]}}, "values": {"formation_energy_eV_per_atom": -0.538, "energy_above_hull_meV_per_atom": 0, "cohesive_energy_eV_per_atom": 3.25, "band_gap_eV": 0.0, "states_at_fermi_level_per_eV_per_atom": 0.39, "unenhanced_sommerfeld_coefficient_mJ_per_K2_per_mol_of_atoms": 0.91, "density_g_per_cm3": 5.08, "volume_Å3_per_atom": 31.07, "magnetic_order": "none", "dimensions_of_bonding": 3, "is_polar": false, "nearest_neighbours_Å": {"Pd–Pd": 2.88, "Sr–Pd": 3.09}, "neighbours": {"Sr1": "6 Pd at 3.27 Å and 8 Sr (2 at 3.65 and 6 at 3.71 Å)", "Sr2": "6 Pd (3 at 3.09 and 3 at 3.25 Å) and 4 Sr (1 at 3.65 and 3 at 3.83 Å)", "Sr3": "5 Pd (4 at 3.17 to 3.25 and 1 at 3.71 Å) and 8 Sr at 3.71 to 4.24 Å", "Pd": "1 Pd at 2.88 Å and 8 Sr (7 at 3.09 to 3.27 and 1 at 3.71 Å)"}, "lowest_mixture_of_other_formulas": [{"formula": "Sr5Pd4", "space_group": "Pnma", "share_of_atoms": 0.692, "formation_energy_eV_per_atom": -0.564, "structure_is_by_analogy": true}, {"formula": "Sr7Pd3", "space_group": "Pnma", "share_of_atoms": 0.308, "formation_energy_eV_per_atom": -0.425, "structure_is_by_analogy": true}], "energy_above_that_mixture_meV_per_atom": -17}, "notes_on_the_results": {"notes": ["The formation energy is relative to fcc Sr (ferromagnetic in r²SCAN, unlike the real metal; the moments lower that metal by about 8 meV per Sr atom) and fcc Pd (ferromagnetic in r²SCAN, unlike the real metal; the moments lower that metal by about 10 meV per Pd atom).", "The relaxed crystal is itself among the listed phases, one built by analogy with a form of Sr₃Pt₂.", "No lower state came from starting with parallel spins."]}, "run_times": {"relaxation_and_ground_state": ["The learned potential PET-MAD, first guess at the structure, which DFT may not use (15 atoms): 12 s on 4 vCPUs (AMD EPYC).", "r²SCAN single point, 2 runs (15 atoms): 11 s (80 k-points, light settings) and 34 s (3×3×3 k-mesh, spin-polarised) on 4 vCPUs (Intel Xeon).", "r²SCAN single point, 3 runs (15 atoms): from 7 s to 12 s (both of those: 80 k-points, spin-polarised, light settings) on 16 vCPUs (AMD EPYC), summing to 30 s.", "r²SCAN relaxation (15 atoms, 80 k-points, 5 steps): 14 s on 16 vCPUs (AMD EPYC).", "r²SCAN single point with band energies (15 atoms, 5×5×5 k-mesh, bands at 103 k-points): 20 s on 16 vCPUs (AMD EPYC).", "Together these used 21 vCPU-minutes."]}}